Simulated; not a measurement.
{"formula": "Cu5ScS4", "space_group": "Immm", "property": "relaxed structure and formation energy", "method": {"name": "r²SCAN", "program": "dft", "known_error": "On compounds other than oxides and halides in our tests, it missed measured formation enthalpies by 0.06 eV per atom and volumes by 1.6% on average. Its competing phases and elements may have used any of our builds. Put on one zero, their energies agreed within 0.13 meV per atom in nine of ten, but about one magnetic run in fifty ended in another state."}, "notes": ["A learned potential took the relaxation's first steps, and DFT finished it. No distortion of lower symmetry was looked for, except any that an order of spins or orbitals brings, so the crystal may be unstable against one.", "The hull is built from a list of measured and predicted phases of these elements, in the same method. Most of those were relaxed by a learned potential and then loosely by DFT, which in a few left the potential's cell as it was.", "In our tests the cohesive energies of 22 transition metals missed by 0.4 eV per atom on average, and a compound carries its elements' errors in proportion.", "A label such as Cu1 counts that element's sites, in the structure's order.", "The formation energy is relative to fcc Cu, hcp Sc (ferromagnetic in r²SCAN, unlike the real metal; the moments lower that metal by about 40 meV per Sc atom) and orthorhombic S₈.", "Our list of phases has no other structure of this formula, so none was compared.", "r²SCAN puts Cu's and Ag's filled d levels too high, so such a compound's gap is typically 0.6 to 1.1 eV too narrow, and can close."], "caution": "Some of these results are doubtful; see the notes after them.", "structure": {"cell": {"a": 3.73, "b": 6.817, "c": 12.391}, "sites": [["Cu", "2a", 0, 0, 0], ["Cu", "8l", 0, 0.2122, 0.3185], ["Sc", "2d", 0.5, 0, 0.5], ["S", "4h", 0, 0.2693, 0.5], ["S", "4j", 0.5, 0, 0.2846]], "relaxed_in": "r²SCAN", "before_relaxation": {"source": "a calculated one from the Alexandria database", "space_group": "Immm", "cell": {"a": 3.764, "b": 6.826, "c": 12.47}, "sites": [["Cu", "2a", 0, 0, 0], ["Cu", "8l", 0, 0.2085, 0.3196], ["Sc", "2d", 0.5, 0, 0.5], ["S", "4h", 0, 0.2707, 0.5], ["S", "4j", 0.5, 0, 0.2839]]}}, "values": {"formation_energy_eV_per_atom": -0.634, "energy_above_hull_meV_per_atom": 97, "cohesive_energy_eV_per_atom": 4.17, "band_gap_eV": 0.64, "gap_is_direct": true, "least_direct_gap_eV": 0.64, "density_g_per_cm3": 5.17, "volume_Å3_per_atom": 15.75, "magnetic_order": "none", "dimensions_of_bonding": 3, "is_polar": false, "nearest_neighbours_Å": {"Cu–S": 2.28, "Sc–S": 2.62}, "neighbours": {"Cu1": "4 S at 2.44 Å [CuS₄ square, angles 80 to 100°]", "Cu2": "4 S (1 at 2.28, 1 at 2.34 and 2 at 2.40 Å), 3 Cu (2 at 2.57 and 1 at 2.89 Å) and 2 Sc at 3.26 Å [CuS₄ tetrahedron, angles 102 to 114°]", "Sc": "6 S (4 at 2.62 and 2 at 2.67 Å) and 8 Cu at 3.26 Å [ScS₆ octahedron]", "S1": "4 Cu (2 at 2.28 and 2 at 2.44 Å) and 2 Sc at 2.62 Å", "S2": "6 Cu (2 at 2.34 and 4 at 2.40 Å) and 1 Sc at 2.67 Å"}, "shortest_distances_of_other_pairs_Å": {"Sc–Sc": 3.73}, "lowest_mixture_of_other_formulas": [{"formula": "Cu3S2", "space_group": "P-42_1m", "share_of_atoms": 0.5, "formation_energy_eV_per_atom": -0.267, "structure_is_by_analogy": true}, {"formula": "CuScS2", "space_group": "P3m1", "share_of_atoms": 0.4, "formation_energy_eV_per_atom": -1.493, "structure_is_from": "the Materials Project"}, {"formula": "Cu", "share_of_atoms": 0.1}], "energy_above_that_mixture_meV_per_atom": 97}, "notes_on_the_results": {"notes": ["With a gap as narrow as this crystal's, r²SCAN can put the wrong valley lowest, as it does in Ge.", "Through its 4 S, Cu1 shares edges with 2 Cu and 2 Sc, and corners with 8 Cu (Cu–S–Cu 96°) and 4 Sc. Through its 4 S, Cu2 shares edges with 3 Cu and 2 Sc, and corners with 12 Cu (Cu–S–Cu 96 to 160°) and 1 Sc. Through its 6 S, Sc shares edges with 10 Cu and 2 Sc, and corners with 8 Cu.", "No moments survive from a start with parallel spins.", "The band gap is direct, at Γ."]}, "run_times": {"relaxation_and_ground_state": ["The learned potential PET-MAD, first guess at the structure, which DFT may not use (10 atoms): 12 s on 4 vCPUs (AMD EPYC).", "r²SCAN single point, 3 runs (10 atoms): from 12 s (72 k-points, spin-polarised) to 15 s (320 k-points) on 4 vCPUs (AMD EPYC), summing to 40 s.", "r²SCAN relaxation (10 atoms, 128 k-points, 5 steps): 14 s on 4 vCPUs (AMD EPYC).", "r²SCAN single point with band energies (10 atoms, 135 k-points, bands at 135 k-points): 8 s on 16 vCPUs (AMD EPYC).", "r²SCAN single point with band energies (10 atoms, 135 k-points, bands at 10 k-points): 9 s on 4 vCPUs (AMD EPYC).", "Together these used 7.1 vCPU-minutes."]}}